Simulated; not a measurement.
{"formula": "FeIr2Pd", "space_group": "R3m", "property": "relaxed structure and formation energy", "method": {"name": "r²SCAN", "program": "our DFT code", "known_error": "On magnetic metals in our tests, it missed measured formation enthalpies by 0.08 eV per atom and volumes by 2% on average. Its competing phases and elements may have used any of our builds. Put on one zero, their energies agreed within 0.13 meV per atom in nine of ten, but about one magnetic run in fifty ended in another state."}, "notes": ["A learned potential took the relaxation's first steps, and DFT finished it. No distortion of lower symmetry was looked for, except any that an order of spins or orbitals brings, so the crystal may be unstable against one.", "The values with spin–orbit coupling rest on a further run, with no atom moved and the spins started along c. All the others leave it out. In our tests on six compounds, our DFT code and VASP differed by 0.01 eV per atom on average in the coupling's effect on the formation energy.", "The hull is built from a list of measured and predicted phases of these elements, in the same method. Most of those were relaxed by a learned potential and then loosely by DFT, which in a few left the potential's cell as it was.", "In our tests the cohesive energies of 22 transition metals missed by 0.4 eV per atom on average, and a compound carries its elements' errors in proportion.", "The states at the Fermi level are averaged over about 0.1 eV.", "A label such as Ir1 counts that element's sites, in the structure's order.", "The formation energy is relative to ferromagnetic bcc Fe, fcc Ir and fcc Pd (ferromagnetic in r²SCAN, unlike the real metal; the moments lower that metal by about 10 meV per Pd atom).", "Our list of phases has no other structure of this formula, so none was compared.", "r²SCAN puts the magnetic metals Cr, Fe and Co too low in energy beside many of their compounds, so one that has been made can seem unstable, most of all where that element is among its competing phases. In our tests, the formation energies of CoSb, Co₂P, Zr₂Co, HfCo₂, FeGe, FeSi and Cr₃Si lay about 0.1 to 0.2 eV per atom above measured ones, but those of Pt's alloys with Cr or Fe (CrPt₃, FePt, FePt₃ and Fe₃Pt) lay about as far below.", "r²SCAN can give a metal moments that are too large, or that the real one lacks, and can choose the wrong order."], "caution": "Some of these results are doubtful; see the notes after them.", "structure": {"cell": {"a": 2.716, "c": 26.103}, "sites": [["Fe", "3a", 0, 0, 0], ["Ir", "3a", 0, 0, 0.255], ["Ir", "3a", 0, 0, 0.4117], ["Pd", "3a", 0, 0, 0.8334]], "relaxed_in": "r²SCAN", "before_relaxation": {"source": "a calculated one from the Alexandria database", "space_group": "R3m", "cell": {"a": 2.722, "c": 26.202}, "sites": [["Fe", "3a", 0, 0, 0], ["Ir", "3a", 0, 0, 0.2558], ["Ir", "3a", 0, 0, 0.4109], ["Pd", "3a", 0, 0, 0.8334]]}}, "values": {"formation_energy_eV_per_atom": -0.012, "energy_above_hull_meV_per_atom": 119, "cohesive_energy_eV_per_atom": 5.77, "band_gap_eV": 0.0, "states_at_fermi_level_per_eV_per_atom": 0.91, "unenhanced_sommerfeld_coefficient_mJ_per_K2_per_mol_of_atoms": 2.15, "density_g_per_cm3": 16.33, "volume_Å3_per_atom": 13.9, "magnetic_order": "antiferromagnetic", "kind_of_order_is_decided_in_this_method": true, "net_moment_μB_per_formula_unit": 0.0, "formation_energy_with_spin_orbit_eV_per_atom": -0.022, "band_gap_with_spin_orbit_eV": 0.0, "states_at_fermi_level_with_spin_orbit_per_eV_per_atom": 0.89, "dimensions_of_bonding": 3, "is_polar": true, "nearest_neighbours_Å": {"Fe–Ir": 2.58, "Pd–Pd": 2.72}, "neighbours": {"Fe": "6 Ir at 2.58 Å and 6 Fe at 2.72 Å [anticuboctahedron]", "Ir1": "3 Fe at 2.58 Å, 6 Ir at 2.72 Å and 3 Pd at 2.79 Å [anticuboctahedron]", "Ir2": "3 Fe at 2.58 Å, 6 Ir at 2.72 Å and 3 Pd at 2.79 Å [cuboctahedron]", "Pd": "6 Pd at 2.72 Å and 6 Ir at 2.79 Å [cuboctahedron]"}, "lowest_mixture_of_other_formulas": [{"formula": "FeIr7", "space_group": "Fm-3m", "share_of_atoms": 0.429, "formation_energy_eV_per_atom": -0.071, "structure_is_from": "Alexandria"}, {"formula": "Fe2Pd7", "space_group": "Fmmm", "share_of_atoms": 0.321, "formation_energy_eV_per_atom": -0.157, "structure_is_by_analogy": true}, {"formula": "FeIr", "space_group": "Pm-3m", "share_of_atoms": 0.25, "formation_energy_eV_per_atom": -0.2, "structure_is_by_analogy": true}], "energy_above_that_mixture_meV_per_atom": 119}, "notes_on_the_results": {"notes": ["In its magnetic order, a distortion shifts atoms by up to 0.04 Å, which is averaged out in the structure that is given."]}, "run_times": {"relaxation_and_ground_state": ["The learned potential PET-OMat, first guess at the structure, which DFT may not use (4 atoms): 8 s on 4 vCPUs (AMD EPYC).", "Our DFT code, r²SCAN single point, 8 runs: from 9 s (4 atoms, 675 k-points, light settings) to 36 s (8 atoms, 361 k-points, spin-polarised, light settings) on 4 vCPUs (Intel Xeon), summing to 2.5 min.", "Our DFT code, r²SCAN single point, 12 runs (spin-polarised): from 13 s (8 atoms, 392 k-points, light settings) to 4.6 min (16 atoms, 1,568 k-points) on 16 vCPUs (Intel Xeon), summing to 18 min.", "Our DFT code, r²SCAN relaxation (4 atoms, 784 k-points, spin-polarised, 6 steps): 52 s on 4 vCPUs (Intel Xeon).", "Our DFT code, r²SCAN relaxation, 11 runs (spin-polarised): from 21 s (8 atoms, 336 k-points, 6 steps) to 7.9 min (16 atoms, 1,568 k-points, 3 steps) on 16 vCPUs (Intel Xeon), summing to 30 min.", "Our DFT code, r²SCAN single point with band energies (16 atoms, 1,568 k-points, bands at 315 k-points, spin-polarised): 4.7 min on 16 vCPUs (Intel Xeon).", "Our DFT code, r²SCAN single point with density of states (16 atoms, 96 k-points, 768-point k-mesh for the density of states, spin-polarised): 77 s on 16 vCPUs (Intel Xeon).", "Our DFT code, r²SCAN+SOC single point with density of states (16 atoms, 96 k-points, 768-point k-mesh for the density of states): 4.4 min on 16 vCPUs (Intel Xeon).", "Together these used 16 vCPU-hours."]}}